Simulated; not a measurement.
{"material": "Fm-3m Ni(111) on Fm-3m YH₂(111)", "family": "joints between two conductors", "design": {"substrate": "YH2", "film": "Ni", "fit": 1}, "method": "One abrupt interface between two stoichiometric slabs in vacuum, at 0 K, with the film strained to the substrate. Indices are on the axes of each space group's standard setting. Each crystal was relaxed beforehand in r²SCAN+rVV10 in VASP. The learned potential PET-MAD ranked its faces and endings, and with D3 chose the arrangement, and but for magnetic metals and some other magnets set the film's thinning and inner displacements and each slab's far face, which DFT holds as they are. r²SCAN+rVV10 in our DFT code (PAW, 480 eV, dipole correction) relaxed up to 6 Å on each side of the interface, and the same atoms of each slab alone, for up to three pairs of endings. The values are those of the pair with the highest work of separation less the cost of its two cuts, which is the potential's less what the bare slabs gain in DFT.", "check_against_measurements": {"summary": "The works were compared with published values for 30 pairs. The 6 pairs of solid elements, whose values rest on estimated surface energies, were 0.27 J/m² off (root mean square), but the 24 of a metal on a carbide, nitride or boride, mostly measured as liquid drops and then raised by 28% (the median by which the solid metals' calculated surface energies exceed their liquids' measured surface tensions), were 1.3 J/m² too high on average, and their differences hardly beat predicting none (1.15 against 1.26 J/m²). The work functions of 41 faces, nearly all of elements, were 0.31 eV off, and 0.11 eV too low on average. Works between other compounds, and the distance, are unchecked. About a fifth of the library was added after this comparison: most of its magnets, ordered alloys and semimetals, every crystal of over 24 atoms, and those with Pr, Nd or a noble gas.", "properties": {"work of separation": {"bar": "missed, with an error in a change of 1.18 J/m², against a bar of 0.45 and 1.44 for predicting no change", "least_change_taken_as_resolved": "1.45 J/m²"}, "contact potential": {"bar": "missed, with an error in a change of 0.41 eV, against a bar of 0.30 and 0.82 for predicting no change", "least_change_taken_as_resolved": "0.45 eV"}}}, "warnings": ["Nothing tests how far the two crystals would react in time, or whether this interface could be grown. Other faces, endings or oxygen contents can give very different values."], "caution": "Some of these results are doubtful; see the notes after them.", "substrate": {"formula": "YH2", "space_group": "Fm-3m", "lattice_lengths_A": [5.192, 5.192, 5.192], "face": "(111)", "cells_in_the_ending": 1, "outer_planes_before_relaxing": "H, Y at 0.7 Å, H at 1.5 Å, H at 3.0 Å", "on_the_relaxed_bare_face": "each element's outermost atom lies at a depth of 0.0 Å for H and 0.9 Å for Y", "bare_work_function_eV": 2.91}, "film": {"formula": "Ni", "space_group": "Fm-3m", "lattice_lengths_A": [3.469, 3.469, 3.469], "face": "(111)", "cells_in_the_ending": 1, "outer_planes_before_relaxing": "Ni, Ni at 2.0 Å", "note": "The lattice lengths are the unstrained crystal's, and the bare levels the strained film's.", "bare_work_function_eV": 4.99}, "fit": "9 cells of Ni(111) on 4 of YH₂(111), with [01-1] along [10-1], in 46.7 Å² and 102 atoms; the film is strained by −0.2% and −0.2% in the plane and +0.2% along its normal", "values": {"work_of_separation_J_per_m2": 2.7, "shortest_distance_across_A": 1.61, "contact_potential_eV": 2.08}, "standard_errors": {}, "definitions": {"work_of_separation_J_per_m2": "The energy to part the interface into two relaxed slabs, with the film still strained.", "shortest_distance_across_A": "The shortest distance between an atom of the substrate and one of the film.", "contact_potential_eV": "The film's work function less the substrate's, on the bare faces that join."}, "search": ["the learned potential PET-MAD, with D3's dispersion, relaxed 32 placings, and has a work of separation of 3.09 J/m² for this one", "YH₂ ends, before relaxing and in one cell of its face, in H, Y at 0.7 Å, H at 1.5 Å, H at 3.0 Å", "in the search, ferromagnetic Ni kept its bulk's structure throughout"], "other_endings": [], "bonding": "shortest distance across 1.61 Å (Ni–H, the film's atom first); contacts within 1.17 times their covalent radii and 0.7 Å of both atoms' shortest: Ni–H 2.1 per nm² at 1.61 Å, Ni–Y 21.4 per nm² at 2.56–3.12 Å", "structure": {"cell_A": [[7.342, 0.0, 0.0], [-3.671, 6.358, 0.0], [0.0, 0.0, 35.84]], "symbols": "H Y H H Y H H Y H H Y H H Y H H Y H H Y H H Y H H Y H H Y H H Y H H Y H H Y H H Y H H Y H H Y H Ni Ni Ni Ni Ni Ni Ni Ni Ni Ni Ni Ni Ni Ni Ni Ni Ni Ni Ni Ni Ni Ni Ni Ni Ni Ni Ni Ni Ni Ni Ni Ni Ni Ni Ni Ni Ni Ni Ni Ni Ni Ni Ni Ni Ni Ni Ni Ni Ni Ni Ni Ni Ni Ni", "substrate_atoms": 48, "positions_from_the_learned_potential_A": [[-0.01, 2.12, 6.79], [3.66, 6.35, 7.72], [1.82, 1.06, 8.4], [3.66, 6.36, 9.91], [1.83, 1.06, 10.68], [-0.01, 2.12, 11.43], [1.82, 1.06, 12.93], [-0.0, 2.11, 13.66], [3.66, 6.34, 14.36], [-0.01, 2.12, 15.88], [-0.02, 0.03, 16.66], [1.86, 1.05, 15.64], [-1.84, 5.3, 6.79], [5.5, 3.17, 7.72], [-0.01, 4.24, 8.4], [5.5, 3.18, 9.91], [-0.01, 4.24, 10.68], [-1.84, 5.3, 11.43], [-0.01, 4.23, 12.93], [-1.84, 5.3, 13.67], [5.49, 3.18, 14.36], [-1.98, 5.23, 15.88], [-1.82, 3.16, 16.66], [-0.01, 4.27, 15.72], [3.66, 2.12, 6.79], [-0.01, 6.35, 7.72], [5.49, 1.06, 8.4], [-0.01, 6.36, 9.91], [5.5, 1.06, 10.68], [3.66, 2.12, 11.43], [5.51, 1.06, 12.93], [3.66, 2.12, 13.68], [-0.0, 6.35, 14.33], [3.66, 2.27, 15.88], [-0.01, 6.35, 16.6], [5.47, 1.05, 15.7], [1.83, 5.3, 6.79], [1.83, 3.17, 7.72], [3.66, 4.24, 8.4], [1.83, 3.18, 9.91], [3.66, 4.24, 10.68], [1.83, 5.3, 11.43], [3.67, 4.23, 12.94], [1.83, 5.29, 13.67], [1.84, 3.19, 14.36], [1.95, 5.23, 15.88], [1.79, 3.16, 16.66], [3.66, 4.24, 17.37], [3.66, 5.64, 29.05], [-0.01, 0.7, 27.04], [2.44, 6.35, 25.04], [3.66, 5.64, 23.03], [-0.01, 0.7, 21.02], [2.44, 6.35, 19.01], [1.22, 1.4, 29.05], [1.22, 2.82, 27.04], [-0.01, 2.11, 25.04], [1.22, 1.4, 23.03], [1.22, 2.82, 21.02], [-0.01, 2.11, 19.01], [2.44, 3.52, 29.05], [2.44, 4.94, 27.04], [1.22, 4.23, 25.04], [2.44, 3.52, 23.03], [2.44, 4.94, 21.02], [1.22, 4.23, 19.01], [-1.23, 5.64, 29.05], [2.44, 0.7, 27.04], [-2.46, 6.35, 25.04], [-1.23, 5.64, 23.03], [2.44, 0.7, 21.02], [-2.46, 6.35, 19.01], [3.66, 1.4, 29.05], [3.66, 2.82, 27.04], [2.44, 2.11, 25.04], [3.66, 1.4, 23.03], [3.66, 2.82, 21.02], [2.44, 2.11, 19.01], [4.89, 3.52, 29.05], [-2.46, 4.94, 27.04], [3.66, 4.23, 25.04], [4.89, 3.52, 23.03], [-2.46, 4.94, 21.02], [3.66, 4.23, 19.01], [1.22, 5.64, 29.05], [4.89, 0.7, 27.04], [-0.01, 6.35, 25.04], [1.22, 5.64, 23.03], [4.89, 0.7, 21.02], [-0.01, 6.35, 19.01], [6.11, 1.4, 29.05], [-1.23, 2.82, 27.04], [4.89, 2.11, 25.04], [6.11, 1.4, 23.03], [-1.23, 2.82, 21.02], [4.89, 2.11, 19.01], [-0.01, 3.52, 29.05], [-0.01, 4.94, 27.04], [-1.23, 4.23, 25.04], [-0.01, 3.52, 23.03], [-0.01, 4.94, 21.02], [-1.23, 4.23, 19.01]], "relaxed_positions_A": [[-0.01, 2.12, 6.79], [3.66, 6.35, 7.72], [1.82, 1.06, 8.4], [3.66, 6.36, 9.91], [1.83, 1.06, 10.68], [-0.01, 2.12, 11.43], [1.83, 1.06, 12.92], [-0.01, 2.12, 13.61], [3.66, 6.34, 14.37], [-0.01, 2.12, 15.87], [-0.01, 0.04, 16.63], [1.85, 1.05, 15.77], [-1.84, 5.3, 6.79], [5.5, 3.17, 7.72], [-0.01, 4.24, 8.4], [5.5, 3.18, 9.91], [-0.01, 4.24, 10.68], [-1.84, 5.3, 11.43], [-0.01, 4.24, 12.92], [-1.86, 5.29, 13.62], [5.49, 3.18, 14.37], [-1.97, 5.23, 15.86], [-1.81, 3.16, 16.63], [-0.01, 4.26, 15.8], [3.66, 2.12, 6.79], [-0.01, 6.35, 7.72], [5.49, 1.06, 8.4], [-0.01, 6.36, 9.91], [5.5, 1.06, 10.68], [3.66, 2.12, 11.43], [5.5, 1.06, 12.92], [3.66, 2.13, 13.62], [-0.01, 6.35, 14.38], [3.66, 2.26, 15.85], [-0.01, 6.36, 16.64], [5.48, 1.05, 15.79], [1.83, 5.3, 6.79], [1.83, 3.17, 7.72], [3.66, 4.24, 8.4], [1.83, 3.18, 9.91], [3.66, 4.24, 10.68], [1.83, 5.3, 11.43], [3.66, 4.24, 12.94], [1.84, 5.29, 13.62], [1.84, 3.19, 14.37], [1.94, 5.23, 15.86], [1.79, 3.16, 16.63], [3.66, 4.24, 17.23], [3.66, 5.64, 29.07], [-0.01, 0.7, 27.06], [2.44, 6.35, 25.05], [3.66, 5.64, 23.03], [-0.01, 0.71, 21.02], [2.41, 6.36, 19.06], [1.22, 1.41, 29.07], [1.22, 2.82, 27.06], [-0.01, 2.11, 25.05], [1.21, 1.41, 23.05], [1.21, 2.81, 21.02], [-0.01, 2.11, 18.94], [2.44, 3.53, 29.07], [2.44, 4.94, 27.06], [1.22, 4.23, 25.05], [2.45, 3.53, 23.03], [2.45, 4.93, 21.0], [1.19, 4.25, 19.06], [-1.23, 5.64, 29.07], [2.44, 0.7, 27.06], [-2.46, 6.35, 25.05], [-1.24, 5.64, 23.06], [2.43, 0.7, 21.11], [-2.42, 6.36, 19.05], [3.66, 1.41, 29.07], [3.66, 2.82, 27.06], [2.44, 2.11, 25.05], [3.66, 1.42, 23.06], [3.66, 2.83, 21.0], [2.45, 2.07, 19.05], [4.89, 3.53, 29.07], [-2.46, 4.94, 27.06], [3.66, 4.23, 25.05], [4.88, 3.53, 23.03], [-2.46, 4.93, 21.0], [3.67, 4.23, 18.84], [1.22, 5.64, 29.07], [4.89, 0.7, 27.06], [-0.01, 6.35, 25.05], [1.23, 5.64, 23.06], [4.9, 0.7, 21.11], [-0.0, 6.35, 19.2], [6.11, 1.41, 29.07], [-1.23, 2.82, 27.06], [4.89, 2.11, 25.05], [6.12, 1.41, 23.05], [-1.22, 2.81, 21.02], [4.88, 2.07, 19.05], [-0.01, 3.53, 29.07], [-0.01, 4.94, 27.06], [-1.23, 4.23, 25.05], [-0.01, 3.52, 23.05], [-0.01, 4.92, 21.11], [-1.2, 4.25, 19.06]], "largest_force_eV_per_A": 0.069}, "notes_on_the_results": {"warnings": ["The joined cell has rearranged, moving an atom of H in YH₂ by 1.7 Å, and another search could end elsewhere."]}, "run_times": ["structure search with the learned potential PET-MAD and D3 (102 atoms): 179 s on 16 vCPUs (AMD EPYC).", "r²SCAN+rVV10 relaxation of a slab in our DFT code, 3 runs (48 to 102 atoms): 42 to 2,975 s each on 16 vCPUs (AMD EPYC, Intel Xeon).", "r²SCAN+rVV10 single point of a slab in our DFT code (102 atoms): 377 s on 60 vCPUs (AMD EPYC).", "r²SCAN+rVV10 single point of a slab in our DFT code, 2 runs (48 to 54 atoms): 24 to 458 s each on 16 vCPUs (AMD EPYC, Intel Xeon)."]}